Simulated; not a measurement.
{"formula": "CaLa5Sn3", "space_group": "P6_3/mcm", "property": "magnetic ground state among collinear orders", "method": {"name": "r²SCAN", "program": "dft", "known_error": "On metals with no moment on V to Ni or in an f shell in our tests, it told rightly whether a magnet has a net moment or is an antiferromagnet in 4 of 7, gave moments to 7 of 18 that have no magnetic order, and made weak magnets' moments several times too large. Its competing phases and elements may have used any of our builds. Put on one zero, their energies agreed within 0.13 meV per atom in nine of ten, but about one magnetic run in fifty ended in another state."}, "notes": ["The moments are spins alone, and a site's is that within a sphere whose radius is about 0.4 of its atom's shortest bond.", "A label such as La1 counts that element's sites, in the structure's order.", "The values with spin–orbit coupling rest on a further run, with no atom moved and the spins started along c. All the others leave it out.", "r²SCAN can give a metal moments that are too large, or that the real one lacks, and can choose the wrong order."], "caution": "Some of these results are doubtful; see the notes after them.", "values": {"magnetic_order": "ferromagnetic", "kind_of_order_is_decided_in_this_method": true, "net_moment_μB_per_formula_unit": 3.44, "magnetisation_T": 0.14, "site_moments_μB": {"La1": 0.62, "La2": 0.22, "Sn": -0.05}, "spin_polarisation_at_fermi_level_percent": -24, "with_spin_orbit": {"sizes_of_spin_moments_μB": {"La": {"from": 0.24, "to": 0.64}}, "net_spin_moment_μB_per_formula_unit": 3.68}, "without_it_on_the_same_k_points": {"sizes_of_spin_moments_μB": {"La": {"from": 0.24, "to": 0.64}}, "net_spin_moment_μB_per_formula_unit": 3.68}, "list_of_orders": [{"order": "parallel spins", "energy_meV_per_magnetic_atom": 0}, {"order": "spins opposed in none of the La1–La1 pairs at 3.48 Å, 1/3 of the La2–La2 pairs at 5.67 Å and 1/3 of the La1–La1 pairs at 5.67 Å (0.2 to 0.6 μB on only 4/5 of the La)", "energy_meV_per_magnetic_atom": 21}, {"order": "spins opposed in none of the La1–La1 pairs at 3.48 Å and all at 5.67 Å (0.7 μB on only 2/5 of the La)", "energy_meV_per_magnetic_atom": 28}, {"order": "spins opposed in all of the La1–La1 pairs at 3.48 Å and none at 5.67 Å (0.4 μB on only 2/5 of the La)", "energy_meV_per_magnetic_atom": 92}]}, "structure": {"cell": {"a": 9.821, "c": 6.953}, "sites": [["Ca", "2b", 0, 0, 0], ["La", "4d", "1/3", "2/3", 0], ["La", "6g", 0.3331, 0, 0.25], ["Sn", "6g", 0.6679, 0, 0.25]], "relaxed_in": "r²SCAN", "starting_structure": "a calculated one from the Alexandria database"}, "ground_state": {"method": "r²SCAN", "program": "dft", "energy_above_hull_meV_per_atom": 16}, "notes_on_the_results": {"notes": ["By their coarse meshes of k-points, the list's energies can be several meV off.", "The polarisation is averaged over about 0.1 eV, and is negative since it favours the minority spin.", "This is the lowest state found from 13 collinear starts. The list's distances and energies, per magnetic atom, are from rougher runs with fewer k-points, on the structure relaxed from parallel spins. With the full k-points, and relaxed only where that promised a gain, the best other state lies 15.5 meV per magnetic atom higher. The list leaves out further states, from +33 up. The atoms that count as magnetic here are 2/5 of the La."]}}